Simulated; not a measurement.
{"formula": "Li3Sc2TiS6", "space_group": "C2/m", "property": "band gap", "method": {"name": "HSE06, without phonons or spin–orbit coupling", "program": "dft", "known_error": "In our tests on 44 magnetic insulators of 3d metals, HSE06 missed the measured gap, mostly an edge of absorption, by 0.7 eV on average, and was usually too wide."}, "notes": ["Whether the gap is direct is judged in the zone of the magnetic cell, which is twice as large as the crystal's primitive cell and folds its bands.", "HSE06 can hold up moments and open a false gap in a compound that is really a metal, as many with one d electron or a mixed valence are.", "The remaining notes are on the crystal's structure and ground state.", "r²SCAN can choose the wrong magnetic order, or give one to a crystal that really has none."], "caution": "The crystal's structure or ground state is in some doubt; see the notes after the results.", "values": {"band_gap_eV": 1.66, "gap_type": "indirect", "least_direct_gap_eV": 1.71, "sizes_of_the_largest_moments_within_atomic_spheres_μB": {"Ti": 0.8}}, "structure": {"cell": {"a": 6.322, "b": 10.936, "c": 6.413, "beta": 108.78}, "sites": [["Li", "2a", 0, 0, 0], ["Li", "4g", 0, 0.3342, 0], ["Sc", "4h", 0, 0.1698, 0.5], ["Ti", "2d", 0, 0.5, 0.5], ["S", "4i", 0.2544, 0, 0.7339], ["S", "8j", 0.2447, 0.3367, 0.7402]], "relaxed_in": "r²SCAN", "starting_structure": "a calculated one from the Alexandria database"}, "ground_state": {"method": "r²SCAN", "program": "dft", "energy_above_hull_meV_per_atom": 18, "band_gap_eV": 0.27, "magnetic_order": "antiferromagnetic"}, "notes_on_the_results": {"notes": ["The remaining notes are on the crystal's structure and ground state.", "Calculated moments can open a gap as narrow as this crystal's in one that is really a metal, as r²SCAN's do in TaSe₂, though a real gap may also be wider."]}, "run_times": {"this_property": ["HSE06 single point with band energies, 2 runs (24 atoms, 24 k-points, spin-polarised): 64 s (bands at 5 k-points) and 1.9 min (bands at 7 k-points) on 16 vCPUs (Intel Xeon)."]}}